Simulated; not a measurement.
{"step": "Al(CH3CH(CH2)CH3)3* → Al(CH3CH(CH2)CH3)2* + CH3CH(CH2)CH3*", "covered_by": "Ni*, 36 in the cell, or 21.9 a nm²", "abbreviations": {"CH3CH(CH2)CH3": "isobutyl, C4H9"}, "face": "NiAl(110)", "about": "Part of a network of reactions for the thermal atomic layer deposition of NiAl on itself. The slab was cut from the crystal at rev-vdW-DF2's lattice (a = 2.881 Å), and is 6.2 Å thick, with its lowest 50% of atoms held and Al and Ni outermost. In rev-vdW-DF2 it had the lowest surface energy of 8 endings of 5 low-index faces that aren't polar, each in its smallest cell, at chemical potentials midway between those of the film's equilibria with its two neighbouring solids. In rev-vdW-DF2's tests of this slab with Cl, CO and an adatom, a finer k-mesh than the energies' moved an energy of adsorption by up to 0.02 eV (1.2%), a wider cell (where the site was the same) by 0.01 eV (1.1%), and more held layers by 0.04 eV (2.9%), where the percentages are of those energies' mean size.", "method": "Plane-wave PAW DFT in our DFT code. rev-vdW-DF2 made the structures and vibrations, from starts that learned potentials proposed, and r²SCAN+rVV10, optB88-vdW and RPBE are single points on those structures. optB88-vdW is close kin to rev-vdW-DF2, so their agreement shows little. RPBE has no dispersion, so it binds large fragments too weakly, to the slab and to each other. A star marks what is adsorbed. Energies are electronic, with no zero-point energy unless they say so. PET-MAD ran with D3 dispersion. The slab is Al56Ni56, with its lowest 56 atoms held, in a cell of 1.64 nm² by 27.5 Å, with a dipole correction. Its k-mesh is 2×2 shifted for structures and 3×3 for energies, which are extrapolated from a Gaussian smearing of 0.2 eV. Each energy had a search for lower electronic states. rev-vdW-DF2's also tested for a magnet, and the other methods have spin only where it found one. But r²SCAN+rVV10, which favours magnets, was tried with spin on this layer in any case. In a bond or a structure the slab's atoms are marked (s) and the layer's (l), and z is from the slab's highest atom under the layer alone. Atoms count as bonded within 1.22 times the sum of their covalent radii plus 0.1 Å, and hollows of different stacking aren't told apart. Wavenumbers are with the slab held still, so by the reduced mass the stretch of a bond to one of its atoms is too low, by up to about half where that atom is much the lighter. The layer is held still too, so the stretch of a heavy atom's bond to one of its light atoms can be several times too low. The layer serves as the surface. Its atoms stay near their places in the lowest arrangement found in which all touch the slab, and none of the slab's moves by over about 1.8 Å. Each energy is taken against that layer alone. Whatever the equation names is added to the whole layer. Whether such a layer would form, or last at a process's temperature, isn't tested here. Each reactant and product is at its lowest found, in a cell of its own with the whole layer.", "the_layer_alone_in_rev-vdW-DF2": {"copies_by_their_bonds": {"Ni to 2 Al and 1 Ni": 16, "Ni to 2 Al and 2 Ni": 6, "Ni to 1 Al": 6, "Ni to 1 Al and 2 Ni": 4, "Ni to 1 Ni": 4}, "contacts_of_bonding_length_between_copies": {"Ni–Ni": 108}}, "search": "The learned potential PET-MAD began 18 scans and 40 guesses with the bonds half made, and refined the lowest. DFT tried 3 of its lowest paths, and a lower one may exist. Moves between sites are taken to be faster than the step.", "known_errors": ["Against 15 barriers of small molecules on Ru, Rh, Ir and NiAl, derived from measurements (three are those of functionals that match molecular beams, one of them RPBE), the mean absolute error was 0.41 eV (46% of the mean size) in rev-vdW-DF2, 0.50 (55%) in r²SCAN+rVV10, 0.35 (39%) in optB88-vdW and 0.16 (18%) in RPBE. On average rev-vdW-DF2 put the 7 from the gas 0.56 eV (77%) too low, the 5 splittings on the surface 0.29 eV (31%) too low and the 3 recombinations 0.28 eV (22%) too high. In rev-vdW-DF2, 29 differences between them of over 0.2 eV (0.87 on average) were 58% off, and 86% had the right sign. So rev-vdW-DF2 missed our pass mark (0.2 eV and 25%, with differences under 50% off and 85% right in sign). RPBE met it. Trends between faces are barely tested. No measured case had a halogen, a precursor or a large ligand, or was on Mo or a silicide.", "In all 26 whole reactions that were checked against tabulated enthalpies (of metal halides, carbonyls and RuO₄), all four methods put the way from the gaseous precursor to the film too far uphill, by a mean 1.6 to 1.9 eV a molecule (47% to 57% of the mean size). Their spread doesn't show this error, and how it's shared among the steps is unknown.", "That check is of clean faces. Among spectators only two values were checked, water's binding among O on Ru and CO's barrier to burning among O on Rh (with 0.44 of a layer, against the measured 0.5), and the mean absolute error was 0.18 eV (20% of the mean size) in rev-vdW-DF2, 0.33 (37%) in r²SCAN+rVV10, 0.18 (21%) in optB88-vdW and 0.27 (30%) in RPBE. These are too few for a pass.", "A lower arrangement may exist. A fragment that is no step's reactant has seldom had such a start.", "Of 161 random states and tops on covered faces, a search twice as long from another seed found one lower by over 0.1 eV for 29 (18%), by 1.12 eV at most, and only a higher one for 25. It found one for 1 of the 2 that had none.", "In 14 random cases with no spin in the narrower cells, VASP's r²SCAN+rVV10 gave the saddles' heights over their two ends within 0.008 eV of this program's on average (1.0% of their mean size), and 0.04 eV at worst."], "outcome": "On the lowest proposed path DFT found no saddle, and its start relaxed straight to the products. The top is no stationary point: DFT relaxed it with its reacting coordinates held where PET-MAD's path was highest, and with springs on any other bond within the adsorbate that was about to part.", "top_above_the_free_molecule_eV": {"covered": {"rev-vdW-DF2": -2.77, "r²SCAN+rVV10": -2.97, "optB88-vdW": -2.89, "RPBE": -0.51, "range": "2.46 eV, 108% of their mean size (0.20 eV without RPBE)", "signs": "agree"}, "clean": {"rev-vdW-DF2": -1.17, "r²SCAN+rVV10": -1.33, "optB88-vdW": -1.23, "RPBE": 0.86}}, "in_rev-vdW-DF2": {"apart": {}, "along_the_path": {"top": {"eV_against_the_top_on_the_structures_mesh": 0.0, "parting_Al1–C28_Å": 2.69, "bonded": "Al to 3 Ni; C to 1 Ni (×2)"}, "after": {"eV_against_the_top_on_the_structures_mesh": -0.14, "parting_Al1–C28_Å": 3.84, "bonded": "Al to 4 Ni; C to 1 Ni (×2)"}}, "at_the_top": {"bonds_to_the_slab_Å": {"Al1–Ni(l)": [2.35, 2.37, 2.47], "C15–Ni(l)": [2.0], "C28–Ni(l)": [1.97]}, "own_bonds_Å": {"Al1–C2": 1.98, "C2–C5": 1.54, "C5–C7": 1.53, "C5–C11": 1.53, "Al1–C15": 2.36, "C15–C18": 1.54, "C18–C20": 1.53, "C18–C24": 1.52, "C28–C31": 1.54, "C31–C33": 1.53, "C31–C37": 1.54}, "bader_charge_e": 0.71, "bader_charges_e": {"Al1": 2.02, "C2": -0.68, "C5": 0.07, "C7": 0.02, "C11": 0.01, "C15": -0.4, "C18": 0.08, "C20": 0.02, "C24": 0.01, "C28": -0.24, "C31": 0.07, "C33": 0.01, "C37": 0.02}, "work_function_eV": {"the_layer_alone": 5.33, "with_it": 4.65}, "wavenumbers_cm-1": "17 37 42 53 59 60 64 65 74 82 103 106 123 131 153 167 185 211 223 228 233 243 255 262 284 302 357 362 368 376 392 394 426 505 534 561 619 630 651 789 801 805 886 888 891 910 921 930 936 938 941 979 984 998 1035 1051 1054 1123 1131 1140 1141 1147 1158 1177 1181 1190 1273 1277 1286 1288 1298 1305 1338 1338 1339 1344 1354 1357 1363 1371 1378 1420 1422 1425 1430 1430 1432 1441 1441 1442 1444 1446 1448 2695 2804 2825 2830 2884 2884 2894 2894 2898 2908 2918 2925 2927 2940 2957 2958 2962 2965 2976 2982 2990 2991 2992 2997 3001 3003 3004", "moment_of_the_cell_μB": {"the_layer_alone": 5.74, "with_it": 0}, "structure_Å": "Al1 0.00 0.00 3.83; C2 -0.06 1.42 5.21; H3 -0.20 0.98 6.22; H4 0.97 1.83 5.20; C5 -1.06 2.56 5.00; H6 -1.05 2.83 3.91; C7 -0.65 3.83 5.75; H8 -0.63 3.65 6.84; H9 -1.36 4.65 5.55; H10 0.35 4.16 5.44; C11 -2.49 2.16 5.34; H12 -2.83 1.30 4.73; H13 -2.58 1.87 6.40; H14 -3.19 2.99 5.16; C15 1.49 -1.66 4.61; H16 0.84 -1.29 5.44; H17 1.25 -2.74 4.58; C18 2.95 -1.43 5.02; H19 3.59 -1.72 4.16; C20 3.31 -2.37 6.18; H21 4.36 -2.24 6.48; H22 3.16 -3.42 5.91; H23 2.68 -2.15 7.07; C24 3.27 0.02 5.37; H25 2.67 0.36 6.24; H26 4.33 0.14 5.63; H27 3.06 0.69 4.52; C28 -2.08 -1.53 4.57; H29 -1.41 -1.10 5.35; H30 -2.95 -0.85 4.51; C31 -2.53 -2.92 5.06; H32 -3.15 -3.38 4.27; C33 -1.37 -3.87 5.35; H34 -0.71 -3.46 6.13; H35 -0.76 -4.05 4.45; H36 -1.74 -4.84 5.70; C37 -3.41 -2.74 6.30; H38 -3.77 -3.72 6.66; H39 -4.29 -2.11 6.08; H40 -2.85 -2.26 7.12; Ni(l) -1.44 -1.67 2.72; Ni(l) 1.12 -1.70 2.65; Ni(l) -0.20 0.03 1.47"}}, "notes": ["Al(CH3CH(CH2)CH3)3* has no energy on this layer, as no state was found in which both stay whole."], "doubts": ["Some of these results are doubtful; see the notes after them."], "notes_on_the_results": {"doubts": ["The top has a moment in r²SCAN+rVV10 that differs from rev-vdW-DF2's by over 2 μB, so that energy may include the slab's own magnetism.", "The top had the program's warning on its electronic state: unconfirmed nonmagnetic state.", "The layer alone has a moment in r²SCAN+rVV10 and RPBE that differs from rev-vdW-DF2's by over 2 μB, so that energy may include the slab's own magnetism.", "The layer alone had the program's warning on its electronic state: unconfirmed state."]}, "run_times": ["a search for a fragment's layers with the learned potential PET-MAD (151 atoms): 4,336 s on 16 vCPUs (AMD EPYC).", "anneals by molecular dynamics, and relaxations with a learned potential, and not DFT (148 atoms): 65 s on one shared H100.", "relaxations with a learned potential, and not DFT (148 atoms): 2 s on one shared H100.", "rev-vdW-DF2 relaxation of a slab in our DFT code, 4 runs (148 atoms): 333 to 999 s each on 16 vCPUs (AMD EPYC).", "rev-vdW-DF2 single point on a slab in our DFT code, with a search for lower electronic states, 3 runs (148 to 188 atoms): 835 to 3,188 s each on 32 vCPUs (AMD EPYC).", "a search for a fragment's poses with the learned potential PET-MAD (188 atoms): 4,367 s on 16 vCPUs (AMD EPYC).", "a search for a step's saddles with the learned potential PET-MAD (188 atoms): 2,284 s on 16 vCPUs (Intel Xeon).", "rev-vdW-DF2 search for a saddle and its ends in our DFT code, with the learned potential PET-MAD choosing the steps (188 atoms): 4,682 s on 16 vCPUs (AMD EPYC).", "r²SCAN+rVV10 single point on a slab in our DFT code, with a search for lower electronic states, 2 runs (148 to 188 atoms): 897 to 904 s each on 32 vCPUs (AMD EPYC).", "optB88-vdW single point on a slab in our DFT code, with a search for lower electronic states (148 atoms): 424 s on 32 vCPUs (AMD EPYC).", "RPBE single point on a slab in our DFT code, with a search for lower electronic states (148 atoms): 312 s on 32 vCPUs (AMD EPYC).", "rev-vdW-DF2 single point on a slab in our DFT code, with a search for lower electronic states (148 atoms): 471 s on 16 vCPUs (AMD EPYC).", "a run of our DFT code that needed more memory (188 atoms): 1,101 s on 16 vCPUs (Intel Xeon).", "r²SCAN+rVV10 single point on a slab in our DFT code, with a search for lower electronic states (188 atoms): 472 s on 16 vCPUs (AMD EPYC).", "optB88-vdW single point on a slab in our DFT code, with a search for lower electronic states (188 atoms): 147 s on 16 vCPUs (AMD EPYC).", "RPBE single point on a slab in our DFT code, with a search for lower electronic states (188 atoms): 176 s on 16 vCPUs (AMD EPYC).", "rev-vdW-DF2 force constants of an adsorbate by finite differences in our DFT code, 7 runs (188 atoms): 1,425 to 3,158 s each on 16 vCPUs (AMD EPYC, Intel Xeon)."]}